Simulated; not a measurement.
{"formula": "Cs2AmS3", "space_group": "C2/m", "property": "band gap", "method": {"name": "HSE06, without phonons or spin–orbit coupling", "program": "our DFT code", "known_error": "We have no test on such magnets, and in our tests on four magnetic dioxides of actinides HSE06 missed the measured gap by 0.3 eV on average."}, "notes": ["Whether the gap is direct is judged in the zone of the magnetic cell, which is 4 times as large as the crystal's primitive cell and folds its bands.", "With americium this gap may depend on the code: in our one test, of its diiodide, VASP's was 0.4 eV narrower than our DFT code's.", "HSE06 with spin–orbit coupling isn't set up here for magnets.", "Spin–orbit coupling, which is left out, splits a partly filled f shell, and may change this gap markedly.", "The remaining notes are on the crystal's structure and ground state.", "Nearly all the compounds of Am from which the hull is built are copies of like elements' compounds, so a missing competing phase is likelier than usual.", "A partly filled 5f shell has several states in r²SCAN, and a calculation can end in one that is up to 0.1 eV per atom above the lowest, with another gap and another ranking of the magnetic orders. In our tests against measurement, r²SCAN bound trivalent americium too weakly, by about 0.8 eV for each Am atom, and tetravalent by 0.4. So it can make americium divalent where it really isn't.", "The ground state's moments on americium are the spins alone, without the orbital moments that spin–orbit coupling brings. In trivalent americium, the usual kind, the orbital moment cancels the spin, so americium may really have no moment.", "r²SCAN puts the filled 5f levels of americium too high and the empty ones too low, which can close a gap.", "r²SCAN+rVV10 can give a metal moments that are too large, or that the real one lacks, and can choose the wrong order."], "caution": "The crystal's structure or ground state is in some doubt; see the notes after the results.", "values": {"band_gap_eV": 0.56, "gap_type": "direct", "least_direct_gap_eV": 0.56, "band_gap_with_spin_orbit_eV": null}, "structure": {"cell": {"a": 7.544, "b": 13.007, "c": 8.323, "beta": 107.8}, "sites": [["Cs", "2a", 0, 0, 0], ["Cs", "2d", 0, 0.5, 0.5], ["Cs", "4g", 0, 0.3528, 0], ["Am", "4h", 0, 0.1683, 0.5], ["S", "4i", 0.1691, 0, 0.6832], ["S", "8j", 0.2335, 0.1973, 0.3075]], "relaxed_in": "r²SCAN+rVV10", "starting_structure": "a guess, made by putting other elements into a known structure and scaling its cell"}, "ground_state": {"method": "r²SCAN+rVV10", "program": "our DFT code", "energy_above_hull_meV_per_atom": 117, "band_gap_eV": 0.0, "band_gap_with_spin_orbit_eV": 0.0, "magnetic_order": "antiferromagnetic", "kind_of_order_is_decided_in_this_method": false}, "notes_on_the_results": {"notes": ["The structure was relaxed as a metal's, since r²SCAN+rVV10 leaves it no gap.", "The remaining notes are on the crystal's structure and ground state.", "The magnetic order is undecided, since the lowest states are too close to rank with confidence.", "In its magnetic order, a distortion shifts atoms by up to 0.02 Å, which is averaged out in the structure that is given.", "Spin–orbit coupling takes the ground state's density of states at the Fermi level from 0.38 to 0.47 per eV per atom."]}, "run_times": {"this_property": ["Our DFT code, HSE06 single point with band energies, 3 runs (48 atoms, 9 k-points, spin-polarised): from 97 min (bands at 3 k-points) to 4.4 h (bands at 9 k-points) on 32 vCPUs (Intel Xeon), summing to 8.7 h.", "Our DFT code, PBEsol+U single point, 2 runs (48 atoms, 4 k-points, spin-polarised): 32 to 92 s each on 16 vCPUs (Intel Xeon).", "Our DFT code, PBEsol+U search for the lowest filling of the orbitals (48 atoms, 4 k-points, spin-polarised, light settings): 6.4 min on 16 vCPUs (Intel Xeon).", "Together these used 279 vCPU-hours."]}}